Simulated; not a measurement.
{"formula": "C12H8O4N2", "space_group": "P-1", "property": "electric field gradients and quadrupole couplings", "method": {"name": "r²SCAN+rVV10", "program": "dft", "known_error": "In our tests on 74 crystals, 83 quadrupole couplings of various elements lay typically 10% from the measured ones, and within 25% four times in five, though small ones can be far off."}, "notes": ["The gradients are for atoms at rest. Vzz is the tensor's principal value of largest size. A coupling is the size of eQVzz/h, for the isotope's tabulated quadrupole moment Q (Stone, IAEA, INDC(NDS)-0833, 2021). A site's number counts its element's sites in the structure's order.", "Our tests had no ²H, and no ¹⁴N in a molecule. Where water or a CH₃, NH₃ or NH₄ group turns, a measured coupling is an average, and can be far smaller.", "The remaining notes are on the crystal's structure and ground state.", "In a crystal of molecules, the gap in r²SCAN+rVV10 was typically 35 to 45% narrower than by G₀W₀ in our tests."], "caution": "Some of these results are doubtful; see the notes after them.", "values": {"sites": {"C1": {"Vzz_1e21_V_per_m2": 3.27, "asymmetry": 0.16}, "C2": {"Vzz_1e21_V_per_m2": 3.07, "asymmetry": 0.44}, "C3": {"Vzz_1e21_V_per_m2": 4.11, "asymmetry": 0.11}, "C4": {"Vzz_1e21_V_per_m2": 1.99, "asymmetry": 0.83}, "C5": {"Vzz_1e21_V_per_m2": 3.64, "asymmetry": 0.53}, "C6": {"Vzz_1e21_V_per_m2": 3.72, "asymmetry": 0.83}, "H1": {"Vzz_1e21_V_per_m2": 2.76, "asymmetry": 0.03, "isotope": "2H", "quadrupole_coupling_size_MHz": 0.19, "highest_NQR_line_MHz": 0.144}, "H2": {"Vzz_1e21_V_per_m2": 2.85, "asymmetry": 0.04, "isotope": "2H", "quadrupole_coupling_size_MHz": 0.197, "highest_NQR_line_MHz": 0.149}, "H3": {"Vzz_1e21_V_per_m2": 2.68, "asymmetry": 0.07, "isotope": "2H", "quadrupole_coupling_size_MHz": 0.186, "highest_NQR_line_MHz": 0.142}, "H4": {"Vzz_1e21_V_per_m2": 2.09, "asymmetry": 0.18, "isotope": "2H", "quadrupole_coupling_size_MHz": 0.144, "highest_NQR_line_MHz": 0.115}, "O1": {"Vzz_1e21_V_per_m2": -12.7, "asymmetry": 0.44, "isotope": "17O", "quadrupole_coupling_size_MHz": 7.84, "highest_NQR_line_MHz": 2.27}, "O2": {"Vzz_1e21_V_per_m2": 12.4, "asymmetry": 0.11, "isotope": "17O", "quadrupole_coupling_size_MHz": 7.67, "highest_NQR_line_MHz": 2.29}, "N": {"Vzz_1e21_V_per_m2": -9.91, "asymmetry": 0.28, "Vzz_axis": "at 58° to its shortest bond (to C)", "isotope": "14N", "quadrupole_coupling_size_MHz": 4.9, "highest_NQR_line_MHz": 4.02}}}, "structure": {"cell": {"a": 3.58, "b": 6.266, "c": 10.703, "alpha": 100.03, "beta": 94.16, "gamma": 91.64}, "sites": [["C", "2i", -0.0045, 0.4389, 0.3212], ["C", "2i", 0.0543, 0.4511, 0.5563], ["C", "2i", 0.102, 0.4616, 0.7813], ["C", "2i", 0.2502, 0.2563, 0.7585], ["C", "2i", 0.2952, 0.1597, 0.6328], ["C", "2i", 0.3565, 0.1461, 0.8656], ["H", "2i", 0.0655, 0.5396, 0.8781], ["H", "2i", 0.1123, 0.2802, 0.309], ["H", "2i", 0.4135, 0.0009, 0.6117], ["H", "2i", 0.4057, 0.1032, 0.0871], ["O", "2i", 0.2857, 0.2202, 0.9757], ["O", "2i", 0.4703, 0.035, 0.1654], ["N", "2i", 0.1998, 0.254, 0.5341]], "relaxed_in": "r²SCAN+rVV10", "starting_structure": "a measured one from the Crystallography Open Database"}, "ground_state": {"method": "r²SCAN+rVV10", "program": "dft", "energy_above_hull_meV_per_atom": 211, "magnetic_order": "none"}, "notes_on_the_results": {"notes": ["By Löwdin's projections, N's p orbital along the axis of Vzz holds 1.62 electrons, and the two across it 1.14 each on average. These counts move charge from anions to cations, so they compare only between sites with like neighbours, and to about 0.03 electron. In our tests such counts followed large changes of a gradient, but not always those of about 10%.", "Where the asymmetry is near 1, Vzz's sign and axis say little.", "The remaining notes are on the crystal's structure and ground state.", "Its volume ends 7% smaller than in the measured structure from which it began. The calculation leaves out thermal and zero-point expansion."]}, "run_times": {"this_property": ["r²SCAN+rVV10 single point with electric field gradients (26 atoms, 162 k-points): 10 s on 16 vCPUs (AMD EPYC).", "r²SCAN+rVV10 single point (26 atoms, 162 k-points): 14 s on 16 vCPUs (AMD EPYC).", "Together these used 6.4 vCPU-minutes."]}}